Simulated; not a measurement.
{"formula": "B6P", "space_group": "R-3m", "property": "point defect", "of": {"defect": "interstitial H"}, "method": {"name": "HSE06 supercell at one k-point, with the atoms held where r²SCAN left them after a search in PBEsol, and corrected for its size", "program": "VASP 6.6.1, with our DFT code for the band gap and the permittivities, our DFT code for the step to the valence-band top, and pydefect 0.10.1 for the correction", "known_error": "Hydrogen's levels were 0.09 eV from measured ones on average in eight semiconductors, though in wide gaps it came out deep where a shallow state is also seen. Any check of this hybrid's levels against measurement, here or in the notes, used r²SCAN's step from the supercell's highest filled level to the valence-band top. None was repeated with the hybrid's own step, which is used here. That step is calculated in our DFT code, and is taken to be the same in VASP."}, "notes": ["Charges from +1 to −1 were calculated, in a supercell of 112 atoms whose images lie 10.5 Å apart. There, at one mean-value k-point, away from Γ, VASP relaxed 13 defect structures with PBEsol, and then, with r²SCAN, the best at each charge that the defect held. A relaxation stops, often at its first step in the second functional, once it is predicted to gain under 4 meV more in the first or 8 meV in the second, and that gain is counted. One that runs out of steps may have up to 50 meV left. The size correction (after Kumagai and Oba) uses a static permittivity of 7.5 to 7.7 by axis.", "Only its likeliest places were calculated, so a lower one may have been missed. Only the nearest neighbours are listed, so longer bonds may be left out.", "The remaining notes are on the crystal's structure and ground state.", "The gap in r²SCAN is typically 20 to 30% too narrow, by our tests."], "caution": "Some of these results are doubtful; see the notes after them.", "structure": {"cell": {"a": 5.98, "c": 11.829}, "sites": [["B", "18h", 0.1046, 0.8954, 0.3826], ["B", "18h", 0.1555, 0.8445, 0.5284], ["P", "6c", 0, 0, 0.0949]], "relaxed_in": "r²SCAN", "starting_structure": "a calculated one from the Materials Project"}, "values": {"host_band_gap_eV": 3.22, "stable_charges": [1, -1], "transition_levels": [{"charges": "+1/-1", "above_valence_band_eV": 2.33, "below_conduction_band_eV": 0.89}]}, "ground_state": {"method": "r²SCAN", "program": "our DFT code", "energy_above_hull_meV_per_atom": 0, "magnetic_order": "none"}, "notes_on_the_results": {"notes": ["VASP then ran HSE06 on three of the defect's structures and on the perfect cell, with the atoms held. Those are the states that were stable in r²SCAN or might become so, and the hybrid hasn't tested any other charge. The valence-band top is the perfect cell's highest level, moved by HSE06's own step from its k-point to the true top, and the gap of 3.2 eV is HSE06's by our DFT code. The step from the perfect cell's highest filled level to the valence-band top is 0.47 eV, by two HSE06 runs in our DFT code on r²SCAN's structures: the perfect supercell at its one k-point, and the crystal's own cell on a k-mesh. Having only one k-point shifts that level, usually downwards through the exact exchange, and counting the step from it cancels that error.", "As the Fermi level rises through the gap, the defect's charge goes from +1 to −1. (+1/−1) lies 2.33 eV above the valence-band top and 0.89 eV below the conduction-band bottom. It takes more than one electron at once (negative U), and there the charge 0 lies 0.44 eV higher.", "Counting from the valence-band top, the study from r²SCAN's energies, in the same gap, has (+1/−1) at 2.36 eV.", "At a charge of +1, it has 2 B at 1.23 to 1.28 Å. At a charge of −1, it has 1 P at 1.40 Å.", "HSE06 often makes so wide a gap too narrow, by a few tenths of an eV or, in the widest, by over 2 eV, so levels may lie further from one edge or both than is given, and one just inside the true gap may be missed."]}, "run_times": {"this_property": ["Our DFT code, r²SCAN single point (14 atoms, 80 k-points): 5 s on 4 vCPUs (Intel Xeon 6975P-C).", "Our DFT code, HSE06 single point with band energies (14 atoms, 80 k-points, bands at 4 k-points): 27 s on 16 vCPUs (AMD EPYC).", "Our DFT code, r²SCAN single point with band energies (14 atoms, 175 k-points, bands at 4 k-points): 13 s on 4 vCPUs (AMD EPYC 7571).", "Our DFT code, r²SCAN DFPT Γ-point phonons, permittivity and Born charges with their ground state (14 atoms, 5×5×5 k-mesh, further k-points of its own for the field's response): 17 s on 16 vCPUs (AMD EPYC).", "pydefect, finite-size charge corrections, 15 runs: 2 to 3 s each on 4 vCPUs (AMD EPYC), summing to 38 s.", "Our DFT code, HSE06 single point of the perfect supercell for the step to the valence-band top (112 atoms, 1 k-point): 18 s on 16 vCPUs (Intel Xeon).", "Our DFT code, HSE06 single point with band edges for the step to the valence-band top (14 atoms, 216 k-points): 16 s on 16 vCPUs (Intel Xeon).", "Its runs, timed or not, include those on the perfect crystal, and the semilocal search for the defect's structures."]}}